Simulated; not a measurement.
{"series": "On the (110) face of a rutile dioxide, a metal atom takes 1 OiPr", "what_changes": "the compound", "about": "These values are gathered from the members' own records, and the series may have further members that aren't given here. A pair of members is compared in the methods that have both. The methods disagree on it if two put it in opposite orders, each by more than any stated margin, and it's otherwise too close to tell if one is within that margin. Signs are counted likewise. A percentage is null where the mean size is within the margin. Agreement between methods doesn't show that they're right.", "quantities": [{"quantity": "the energy to take up the last ligand from its acid, in eV", "methods_and_checks": ["A model of a step in thermal atomic layer etching. Materials and reagents are varied systematically, so this pair needn't be a known or workable etch. Each value is the energy of its equation's right side less the left, so a large positive one is a very unfavourable step. What isn't in square brackets is a gas. Each gas is the one written molecule, though some would condense or form dimers, as those of Al and Ga do strongly. Plane-wave PAW DFT, with no zero-point terms. Learned potentials proposed the structures, r²SCAN+rVV10 converged them, and any other method is a single point on those. RPBE has no dispersion term, so can put a state that dispersion binds, as it does a large adsorbed molecule, far too high. This sort missed our check against whether acetylacetone etches oxide powders continuously, a little or not at all, which tests only an order. Over 9 cases, the energy of an atom's whole removal from one flat face in r²SCAN+rVV10 put 7 of 20 like pairs (35%) in the measured order, where the mark was 75% and chance gives 50%. So these energies alone don't tell which oxides an acid etches. No other acid was tested. Split afterwards, 4 of 6 pairs of one valence were right, but only 3 of the other 14. The likely reason is that these energies lack the entropy of the gas that is used up, and so favour a metal that takes more ligands. With two or more ligands on the atom, one search alone can miss a far lower form. "], "members": [{"member": "SnO₂", "note": "[surface] + iPrOH → [Sn with 1 OiPr, 1 H]. OiPr is isopropoxide. By a learned potential, the surface with 1 OiPr on its Sn atom and 1 H on its O atoms is metastable by about 1.8 eV. Its own record lists a doubt.", "r²SCAN+rVV10": -2.22, "HSE06-D3(BJ)": -2.18, "rev-vdW-DF2": -1.87, "RPBE": -0.72, "ωB97M-V": -2.27}, {"member": "TiO₂", "note": "[surface] + iPrOH → [Ti with 1 OiPr, 1 H]. OiPr is isopropoxide. Its own record lists a doubt.", "r²SCAN+rVV10": -1.67, "HSE06-D3(BJ)": -1.7, "rev-vdW-DF2": -1.47, "RPBE": -0.57, "ωB97M-V": -1.72}], "agreement": {"margin": 0.03, "all methods but RPBE": {"on_each_member's_sign": {"agree": 2, "disagree": 0}, "on_each_pair's_order": {"agree": 1, "disagree": 0}}, "all methods": {"on_each_member's_sign": {"agree": 2, "disagree": 0}, "on_each_pair's_order": {"agree": 1, "disagree": 0}}, "HSE06-D3(BJ) against r²SCAN+rVV10": {"on_each_member's_sign": {"agree": 2, "disagree": 0}, "on_each_pair's_order": {"agree": 1, "disagree": 0}, "mean_difference": 0.005, "mean_absolute_difference_as_percent_of_the_mean_size": 1.8, "mean_absolute_difference_in_changes_between_members_as_percent_of_their_mean_size": 12.7}, "rev-vdW-DF2 against r²SCAN+rVV10": {"on_each_member's_sign": {"agree": 2, "disagree": 0}, "on_each_pair's_order": {"agree": 1, "disagree": 0}, "mean_difference": 0.275, "mean_absolute_difference_as_percent_of_the_mean_size": 14.1, "mean_absolute_difference_in_changes_between_members_as_percent_of_their_mean_size": 27.3}, "ωB97M-V against r²SCAN+rVV10": {"on_each_member's_sign": {"agree": 2, "disagree": 0}, "on_each_pair's_order": {"agree": 1, "disagree": 0}, "mean_difference": -0.05, "mean_absolute_difference_as_percent_of_the_mean_size": 2.6, "mean_absolute_difference_in_changes_between_members_as_percent_of_their_mean_size": 0.0}, "RPBE against r²SCAN+rVV10": {"on_each_member's_sign": {"agree": 2, "disagree": 0}, "on_each_pair's_order": {"agree": 1, "disagree": 0}, "mean_difference": 1.3, "mean_absolute_difference_as_percent_of_the_mean_size": 66.8, "mean_absolute_difference_in_changes_between_members_as_percent_of_their_mean_size": 72.7}}}]}